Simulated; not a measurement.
{"formula": "Ca6GaSb2", "space_group": "P-62m", "property": "relaxed structure and formation energy", "method": {"name": "r²SCAN+rVV10", "program": "dft", "known_error": "On compounds with a large volume per atom in our tests, it missed measured formation enthalpies by 0.06 eV per atom and volumes by 1.7% on average. Its competing phases and elements may have used any of our builds. Put on one zero, their energies agreed within 0.13 meV per atom in nine of ten, but about one magnetic run in fifty ended in another state."}, "notes": ["A learned potential took the relaxation's first steps, and DFT finished it. No distortion of lower symmetry was looked for, except any that an order of spins or orbitals brings, so the crystal may be unstable against one.", "The values with spin–orbit coupling rest on a further run, with no atom moved and the spins started along c. All the others leave it out.", "The hull is built from a list of measured and predicted phases of these elements, in the same method. Most of those were relaxed by a learned potential and then loosely by DFT, which in a few left the potential's cell as it was.", "The states at the Fermi level are averaged over about 0.1 eV.", "A label such as Ca1 counts that element's sites, in the structure's order.", "The formation energy is relative to fcc Ca, α-Ga and rhombohedral Sb.", "Our list of phases has no other structure of this formula, so none was compared."], "caution": "Some of these results are doubtful; see the notes after them.", "structure": {"cell": {"a": 8.19, "c": 4.722}, "sites": [["Ca", "3f", 0.4077, 0, 0], ["Ca", "3g", 0.7527, 0, 0.5], ["Ga", "1a", 0, 0, 0], ["Sb", "2d", "1/3", "2/3", 0.5]], "relaxed_in": "r²SCAN+rVV10", "before_relaxation": {"source": "a calculated one from the Alexandria database", "space_group": "P-62m", "cell": {"a": 8.247, "c": 4.771}, "sites": [["Ca", "3f", 0.4083, 0, 0], ["Ca", "3g", 0.7535, 0, 0.5], ["Ga", "1a", 0, 0, 0], ["Sb", "2d", "1/3", "2/3", 0.5]]}}, "values": {"formation_energy_eV_per_atom": -0.831, "energy_above_hull_meV_per_atom": 22, "cohesive_energy_eV_per_atom": 3.27, "band_gap_eV": 0.0, "states_at_fermi_level_per_eV_per_atom": 0.27, "unenhanced_sommerfeld_coefficient_mJ_per_K2_per_mol_of_atoms": 0.64, "density_g_per_cm3": 3.35, "volume_Å3_per_atom": 30.48, "magnetic_order": "ferromagnetic", "kind_of_order_is_decided_in_this_method": false, "net_moment_μB_per_formula_unit": 1.0, "formation_energy_with_spin_orbit_eV_per_atom": -0.83, "band_gap_with_spin_orbit_eV": 0.0, "states_at_fermi_level_with_spin_orbit_per_eV_per_atom": 0.27, "dimensions_of_bonding": 3, "is_polar": false, "nearest_neighbours_Å": {"Ca–Ga": 3.11, "Ca–Sb": 3.14}, "neighbours": {"Ca1": "1 Ga at 3.34 Å, 4 Sb at 3.43 Å and 6 Ca (2 at 3.68 and 4 at 3.75 Å)", "Ca2": "2 Ga at 3.11 Å, 2 Sb at 3.14 Å and 8 Ca (2 at 3.51, 2 at 3.68 and 4 at 3.75 Å)", "Ga": "9 Ca (6 at 3.11 and 3 at 3.34 Å) [tricapped trigonal prism]", "Sb": "9 Ca (3 at 3.14 and 6 at 3.43 Å) [tricapped trigonal prism]"}, "lowest_mixture_of_other_formulas": [{"formula": "Ca4GaSb", "space_group": "Pnma", "share_of_atoms": 0.667, "formation_energy_eV_per_atom": -0.746, "structure_is_by_analogy": true}, {"formula": "Ca2Sb", "space_group": "I4/mmm", "share_of_atoms": 0.333, "formation_energy_eV_per_atom": -1.066, "structure_is_from": "the Materials Project"}], "energy_above_that_mixture_meV_per_atom": 22}, "notes_on_the_results": {"notes": ["A rougher run with slight opposed spins ended close enough in energy to parallel spins that those may not be the lowest, so the kind of order isn't decided.", "The relaxed crystal is itself among the listed phases, one from Alexandria.", "DFT often gives a metal weak moments that the real one lacks, so this one's may not be real.", "Its electrons could fill whole bands, but these overlap the next by at least 0.93 eV."]}, "run_times": {"relaxation_and_ground_state": ["The learned potential PET-MAD, first guess at the structure, which DFT may not use (9 atoms): 11 s on 4 vCPUs (AMD EPYC).", "r²SCAN+rVV10 single point, 8 runs (9 atoms): from 15 s (225 k-points, light settings) to 29 s (225 k-points, spin-polarised, light settings) on 4 vCPUs (AMD EPYC), summing to 2.9 min.", "r²SCAN+rVV10 single point, 6 runs (spin-polarised): from 13 s (9 atoms, 324 k-points, light settings) to 38 s (18 atoms, 162 k-points, light settings) on 16 vCPUs (AMD EPYC), summing to 2.1 min.", "r²SCAN+rVV10 relaxation, 3 runs (9 atoms): from 9 s (200 k-points, 3 steps) to 20 s (200 k-points, spin-polarised, 5 steps) on 16 vCPUs (AMD EPYC), summing to 39 s.", "r²SCAN+rVV10 single point with band energies, 2 runs (9 atoms, 396 k-points, spin-polarised): 25 s (bands at 13 k-points) and 36 s (bands at 88 k-points) on 16 vCPUs (AMD EPYC).", "r²SCAN+rVV10 single point with density of states (9 atoms, 96 k-points, 768-point k-mesh for the density of states, spin-polarised): 14 s on 16 vCPUs (AMD EPYC).", "r²SCAN+rVV10+SOC single point with density of states (9 atoms, 96 k-points, 768-point k-mesh for the density of states): 45 s on 16 vCPUs (AMD EPYC).", "Together these used 89 vCPU-minutes."]}}